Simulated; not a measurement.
{"formula": "BaMnIrO6", "space_group": "P312", "property": "effective masses", "method": {"name": "r²SCAN+U without spin–orbit coupling or phonons, as the bare bands' conductivity masses, averaged over each edge's carriers at 300 K", "program": "The DFT code and BoltzTraP2 26.3.1"}, "notes": ["A carrier's mass is the harmonic mean over directions.", "The distance to the next band is the least at one k-point, among the states within 0.1 eV of the edge.", "Spin–orbit coupling on its heavy atoms can change the masses markedly.", "The moments are held in their order, which a real crystal may have lost at 300 K. Another order, even of nearly the same energy, can halve or double a heavy mass.", "Values are capped at 50 mₑ. A heavier mass is only rough, and the interpolation's noise can make it far too light.", "These masses can depend strongly on the U, and with the same U two codes differed by a quarter in one of our tests. Real carriers in such a crystal may hop as small polarons, which are left out.", "The remaining notes are on the crystal's structure and ground state.", "The magnetic orders were compared without spin–orbit coupling, which is strong on Ir, and can change which is lowest.", "r²SCAN+U can choose the wrong magnetic order, or give one to a crystal that really has none."], "caution": "Some of these results are doubtful; see the notes after them.", "values": {"electron_mass_mₑ": 6.5, "electron_masses_by_direction_mₑ": {"in the ab plane": 4.4, "along c": "over 50"}, "electron_density_of_states_mass_mₑ": 5.2, "effective_density_of_conduction_states_at_300_K_per_cm3": 3e+20, "distance_to_the_next_conduction_band_of_its_spin_eV": 0.46, "hole_mass_mₑ": 3.0, "hole_masses_by_direction_mₑ": {"in the ab plane": 2.0, "along c": 43}, "hole_density_of_states_mass_mₑ": 4.7, "effective_density_of_valence_states_at_300_K_per_cm3": 2.6e+20, "distance_to_the_next_valence_band_of_its_spin_eV": 0.39}, "structure": {"cell": {"a": 5.111, "c": 5.752}, "sites": [["Ba", "1a", 0, 0, 0], ["Mn", "1d", "1/3", "2/3", 0.5], ["Ir", "1f", "2/3", "1/3", 0.5], ["O", "6l", 0.0043, 0.384, 0.6838]], "relaxed_in": "r²SCAN+U (U = 1.7 eV on Mn)", "starting_structure": "a calculated one from the Alexandria database"}, "ground_state": {"method": "r²SCAN+U", "program": "dft", "energy_above_hull_meV_per_atom": 0, "magnetic_order": "antiferromagnetic"}, "notes_on_the_results": {"notes": ["Electrons: 4.36 mₑ in the ab plane and 420 along c, with a harmonic mean of 6.51. Their density-of-states mass, with all bands and valleys, is 5.22 mₑ. At the edge's own wavevector, the next band of its spin lies 0.52 eV higher. Among the states within 0.1 eV of the edge, that vertical distance falls to about 0.46 eV.", "The gap of these bands, 0.55 eV, is well under HSE06's, 1.71, but HSE06 can overstate the gaps of such compounds, so either may be the nearer.", "The real crystal may be a metal, without these band edges.", "The magnetic cell is twice as large as the crystal's primitive cell. That folds the bands, so the next band can be the same one, brought from another wavevector.", "The remaining notes are on the crystal's structure and ground state.", "The crystal has moments on Ir, which has no U, and in our tests on such compounds the gap in r²SCAN+U was typically a third of HSE06's."], "on_the_method": {"known_error": "We have no test on magnets or on bands as narrow as its electrons' and holes', whose masses depend strongly on the functional and the U, and whose real carriers often hop as small polarons."}}, "run_times": {"this_property": ["r²SCAN+U single point with band energies, 6 runs (18 atoms, 256 k-points, spin-polarised): from 12 s (bands at 35 k-points) to 62 s (bands at 320 k-points) on 16 vCPUs (AMD EPYC), summing to 3.4 min.", "BoltzTraP2, band interpolation and Boltzmann transport (18 atoms, 6 bands, 122 irreducible k-points): 5 s on 4 vCPUs (Intel Xeon).", "Together these used 55 vCPU-minutes."]}}